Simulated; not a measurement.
{"formula": "LaYSb", "space_group": "P4/nmm", "property": "magnetic ground state among collinear orders", "method": {"name": "r²SCAN+rVV10", "program": "dft", "known_error": "On metals with no moment on V to Ni or in an f shell in our tests, it told rightly whether a magnet has a net moment or is an antiferromagnet in 4 of 7, gave moments to 7 of 18 that have no magnetic order, and made weak magnets' moments several times too large. Its competing phases and elements may have used any of our builds. Put on one zero, their energies agreed within 0.13 meV per atom in nine of ten, but about one magnetic run in fifty ended in another state."}, "notes": ["The moments are spins alone, and a site's is that within a sphere whose radius is about 0.4 of its atom's shortest bond.", "The values with spin–orbit coupling rest on a further run, with no atom moved and the spins started along c. All the others leave it out."], "caution": "Some of these results are doubtful; see the notes after them.", "structure": {"origin_choice": 2, "cell": {"a": 4.583, "c": 8.878}, "sites": [["La", "2c", 0.25, 0.25, 0.3559], ["Y", "2a", 0.75, 0.25, 0], ["Sb", "2c", 0.25, 0.25, 0.7392]], "relaxed_in": "r²SCAN+rVV10", "starting_structure": "a calculated one from the Alexandria database"}, "values": {"magnetic_order": "ferrimagnetic", "kind_of_order_is_decided_in_this_method": false, "net_moment_μB_per_formula_unit": 0.18, "magnetisation_T": 0.023, "site_moments_μB": {"La": 0.16, "Y": -0.16}, "spin_polarisation_at_fermi_level_percent": -45, "with_spin_orbit": {"sizes_of_spin_moments_μB": {"La": 0.16, "Y": 0.18}, "net_spin_moment_μB_per_formula_unit": 0.16}, "without_it_on_the_same_k_points": {"sizes_of_spin_moments_μB": {"La": 0.16, "Y": 0.18}, "net_spin_moment_μB_per_formula_unit": 0.16}, "list_of_orders": [{"order": "the ground state's order (spins opposed in all of the La–Y pairs at 3.92 Å and none of the La–La pairs at 7.13 Å)", "energy_meV_per_magnetic_atom": -1.9}, {"order": "parallel spins", "energy_meV_per_magnetic_atom": 0}, {"order": "spins opposed in all of the La–La pairs at 7.13 Å (no moment on Y)", "energy_meV_per_magnetic_atom": 3.4}]}, "ground_state": {"method": "r²SCAN+rVV10", "program": "dft", "energy_above_hull_meV_per_atom": 4}, "notes_on_the_results": {"notes": ["By their coarse meshes of k-points, the list's energies can be several meV off.", "The polarisation is averaged over about 0.1 eV, and is negative since it favours the minority spin.", "The magnetic order is undecided, since the lowest states are too close to rank with confidence. One of them has a net moment of 0.8 μB per formula unit, and the values are for another. Spins are parallel out to 3.24 Å, and opposed in all of the La–Y pairs at 3.90 Å and in none of the La–La pairs at 4.13 Å. DFT often gives a metal weak moments that the real one lacks, so this one's may not be real.", "This is the lowest state found from 14 collinear starts. The list's distances and energies, per La or Y atom, are from rougher runs with fewer k-points, on the structure relaxed from parallel spins. With the two compared states relaxed and with the full k-points, this state lies 0.8 meV per La or Y atom below parallel spins. The list leaves out the state without moments, which lies at +13.6."]}}